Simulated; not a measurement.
{"formula": "Hf2FeCu", "space_group": "Fm-3m", "property": "magnetocrystalline anisotropy and orbital moments", "method": {"name": "r²SCAN with spin–orbit coupling, by second variation with a local stand-in for r²SCAN's exchange–correlation kernel in the spins' response", "program": "dft", "known_error": "We haven't tested its orbital moments against measurements."}, "notes": ["Orbital moments are means over a site's atoms, within atomic spheres, in second variation, and positive where parallel to the atom's spin.", "The finest k-mesh has 512 points, with 48 empty bands and a smearing of 0.1 eV.", "The remaining notes are on the crystal's structure and ground state.", "r²SCAN puts the magnetic metals Cr, Fe and Co too low in energy beside many of their compounds, so one that has been made can seem unstable, most of all where that element is among its competing phases.", "r²SCAN can give a metal moments that are too large, or that the real one lacks, and can choose the wrong order."], "values": {"anisotropy_constant_MJ_per_m3": null, "orbital_moments_μB": {"spins along a": {"Hf": -0.028, "Fe": 0.026, "Cu": 0.007}}}, "structure": {"cell": {"a": 6.382}, "sites": [["Hf", "8c", 0.25, 0.25, 0.25], ["Fe", "4a", 0, 0, 0], ["Cu", "4b", 0.5, 0.5, 0.5]], "relaxed_in": "r²SCAN", "starting_structure": "a calculated one from the Alexandria database"}, "ground_state": {"method": "r²SCAN", "program": "dft", "energy_above_hull_meV_per_atom": 80, "magnetic_order": "ferrimagnetic"}, "notes_on_the_results": {"notes": ["Spin–orbit coupling is added to the collinear state by second variation. In r²SCAN the spin moments within atomic spheres are Hf −0.29, Fe 1.51, Cu −0.08 μB.", "The crystal and its order are cubic, so to second order in the coupling no direction is favoured. The fourth-order constant that is left isn't calculated. In a metal it is usually some hundredths of a MJ/m³, but can be much more where an atom has a large orbital moment."]}, "run_times": {"this_property": ["r²SCAN single point with force-theorem magnetic anisotropy (4 atoms, 8×8×8 k-mesh, spin-polarised): 35 s on 4 vCPUs (Intel Xeon)."]}}